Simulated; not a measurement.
{"series": "The ions of HfCp₂₋ₙ(OH)ₙ, in the gas", "what_changes": "the number of Cp ligands that OH replaces, n", "about": "These values are gathered from the members' own records, and the series may have further members that aren't given here. A pair of members is compared in the methods that have both. The methods disagree on it if two put it in opposite orders, each by more than any stated margin, and it's otherwise too close to tell if one is within that margin. Signs are counted likewise. A percentage is null where the mean size is within the margin. Agreement between methods doesn't show that they're right.", "quantities": [{"quantity": "the vertical ionisation energy, in eV", "methods_and_checks": ["Single points in PySCF, in a triple-zeta basis with diffuse functions (quadruple zeta for CCSD(T)), on ωB97X-D3(BJ) structures, with a shared spin–orbit shift and, unless the value is vertical, zero-point energy. A member may never have been made. The check that follows covers only the members that are marked as within it. On 24 measured vertical ionisation energies of transition metals' compounds (d⁰ and d¹⁰ halides and oxides, metallocenes and two carbonyls), ωB97M-V is off by a mean of 0.22 eV (2.3%), which passes the limit of 5% that was set beforehand, as do its trends."], "members": [{"member": "HfCp2", "note": "The singlet of HfCp2 lies too close to its triplet to be sure of its spin.", "ωB97M-V": 5.37, "PBE0-D3(BJ)": 5.5, "r²SCAN-D4": 5.61, "B2GP-PLYP-D3(BJ)": 5.45}, {"member": "HfCp(OH)", "note": "In ωB97M-V, HfCp(OH) is a mixture of spins (⟨S²⟩ is 0.31, against 0.00 for a pure singlet), and no energy is corrected for that.", "ωB97M-V": 6.39, "PBE0-D3(BJ)": 6.3, "r²SCAN-D4": 6.42, "B2GP-PLYP-D3(BJ)": 6.22, "CCSD(T)": 6.33}, {"member": "Hf(OH)2", "ωB97M-V": 7.08, "PBE0-D3(BJ)": 6.85, "r²SCAN-D4": 6.65, "B2GP-PLYP-D3(BJ)": 6.93, "CCSD(T)": 7.08}], "agreement": {"margin": 0.05, "all methods": {"on_each_member's_sign": {"agree": 3, "disagree": 0}, "on_each_pair's_order": {"agree": 3, "disagree": 0}}, "PBE0-D3(BJ) against ωB97M-V": {"on_each_member's_sign": {"agree": 3, "disagree": 0}, "on_each_pair's_order": {"agree": 3, "disagree": 0}, "mean_difference": -0.0633, "mean_absolute_difference_as_percent_of_the_mean_size": 2.4, "mean_absolute_difference_in_changes_between_members_as_percent_of_their_mean_size": 21.1}, "r²SCAN-D4 against ωB97M-V": {"on_each_member's_sign": {"agree": 3, "disagree": 0}, "on_each_pair's_order": {"agree": 3, "disagree": 0}, "mean_difference": -0.0533, "mean_absolute_difference_as_percent_of_the_mean_size": 3.7, "mean_absolute_difference_in_changes_between_members_as_percent_of_their_mean_size": 39.2}, "B2GP-PLYP-D3(BJ) against ωB97M-V": {"on_each_member's_sign": {"agree": 3, "disagree": 0}, "on_each_pair's_order": {"agree": 3, "disagree": 0}, "mean_difference": -0.08, "mean_absolute_difference_as_percent_of_the_mean_size": 2.1, "mean_absolute_difference_in_changes_between_members_as_percent_of_their_mean_size": 14.6}, "CCSD(T) against ωB97M-V": {"on_each_member's_sign": {"agree": 2, "disagree": 0}, "on_each_pair's_order": {"agree": 1, "disagree": 0}, "mean_difference": -0.03, "mean_absolute_difference_as_percent_of_the_mean_size": 0.4, "mean_absolute_difference_in_changes_between_members_as_percent_of_their_mean_size": 8.7}}}, {"quantity": "the adiabatic ionisation energy, in eV", "methods_and_checks": ["Single points in PySCF, in a triple-zeta basis with diffuse functions (quadruple zeta for CCSD(T)), on ωB97X-D3(BJ) structures, with a shared spin–orbit shift and, unless the value is vertical, zero-point energy. A member may never have been made. Each ion has the lowest form that any start reached. Other isomers weren't searched for, and may lie lower. The check that follows covers only the members that are marked as within it. On 23 measured adiabatic ionisation energies of transition metals' compounds (small oxides, carbonyls, Cp compounds and three monofluorides), ωB97M-V is off by a mean of 0.22 eV (2.9%), which passes the limit of 5% that was set beforehand, as do its trends."], "members": [{"member": "HfCp2", "note": "The singlet of HfCp2 lies too close to its triplet to be sure of its spin.", "ωB97M-V": 5.23, "PBE0-D3(BJ)": 5.31, "r²SCAN-D4": 5.39, "B2GP-PLYP-D3(BJ)": 5.29}, {"member": "HfCp(OH)", "note": "In ωB97M-V, HfCp(OH) is a mixture of spins (⟨S²⟩ is 0.31, against 0.00 for a pure singlet), and no energy is corrected for that.", "ωB97M-V": 6.1, "PBE0-D3(BJ)": 5.94, "r²SCAN-D4": 5.94, "B2GP-PLYP-D3(BJ)": 5.99, "CCSD(T)": 6.11}, {"member": "Hf(OH)2", "ωB97M-V": 6.66, "PBE0-D3(BJ)": 6.37, "r²SCAN-D4": 6.1, "B2GP-PLYP-D3(BJ)": 6.55, "CCSD(T)": 6.73}], "agreement": {"margin": 0.05, "all methods": {"on_each_member's_sign": {"agree": 3, "disagree": 0}, "on_each_pair's_order": {"agree": 3, "disagree": 0}}, "PBE0-D3(BJ) against ωB97M-V": {"on_each_member's_sign": {"agree": 3, "disagree": 0}, "on_each_pair's_order": {"agree": 3, "disagree": 0}, "mean_difference": -0.123, "mean_absolute_difference_as_percent_of_the_mean_size": 2.9, "mean_absolute_difference_in_changes_between_members_as_percent_of_their_mean_size": 25.9}, "r²SCAN-D4 against ωB97M-V": {"on_each_member's_sign": {"agree": 3, "disagree": 0}, "on_each_pair's_order": {"agree": 3, "disagree": 0}, "mean_difference": -0.187, "mean_absolute_difference_as_percent_of_the_mean_size": 4.9, "mean_absolute_difference_in_changes_between_members_as_percent_of_their_mean_size": 50.3}, "B2GP-PLYP-D3(BJ) against ωB97M-V": {"on_each_member's_sign": {"agree": 3, "disagree": 0}, "on_each_pair's_order": {"agree": 3, "disagree": 0}, "mean_difference": -0.0533, "mean_absolute_difference_as_percent_of_the_mean_size": 1.6, "mean_absolute_difference_in_changes_between_members_as_percent_of_their_mean_size": 11.9}, "CCSD(T) against ωB97M-V": {"on_each_member's_sign": {"agree": 2, "disagree": 0}, "on_each_pair's_order": {"agree": 1, "disagree": 0}, "mean_difference": 0.04, "mean_absolute_difference_as_percent_of_the_mean_size": 0.6, "mean_absolute_difference_in_changes_between_members_as_percent_of_their_mean_size": 10.7}}}, {"quantity": "the adiabatic electron affinity, in eV", "methods_and_checks": ["Single points in PySCF, in a triple-zeta basis with diffuse functions (quadruple zeta for CCSD(T)), on ωB97X-D3(BJ) structures, with a shared spin–orbit shift and, unless the value is vertical, zero-point energy. A member may never have been made. Each ion has the lowest form that any start reached. Other isomers weren't searched for, and may lie lower. The check that follows covers only the members that are marked as within it. On 36 measured adiabatic electron affinities of transition metals' compounds (mostly oxides and carbonyls, with only two halides), ωB97M-V is off by a mean of 0.20 eV (9.8%), which passes the limit of 12% that was set beforehand, as do its trends."], "members": [{"member": "HfCp2", "note": "HfCp2⁻ holds its electron so weakly that more diffuse functions might bind it markedly more. The singlet of HfCp2 lies too close to its triplet to be sure of its spin.", "ωB97M-V": 0.09, "PBE0-D3(BJ)": 0.3, "r²SCAN-D4": 0.37, "B2GP-PLYP-D3(BJ)": 0.19}, {"member": "HfCp(OH)", "note": "In ωB97M-V, HfCp(OH) is a mixture of spins (⟨S²⟩ is 0.31, against 0.00 for a pure singlet), and no energy is corrected for that. In the reference determinant of B2GP-PLYP-D3(BJ), HfCp(OH)⁻ is a mixture of spins (⟨S²⟩ is 1.05, against 0.75 for a pure doublet), which makes B2GP-PLYP-D3(BJ) less sure.", "ωB97M-V": 0.19, "PBE0-D3(BJ)": 0.27, "r²SCAN-D4": 0.31, "B2GP-PLYP-D3(BJ)": 0.24, "CCSD(T)": 0.38}, {"member": "Hf(OH)2", "ωB97M-V": 0.1, "PBE0-D3(BJ)": 0.25, "r²SCAN-D4": 0.48, "B2GP-PLYP-D3(BJ)": 0.15, "CCSD(T)": 0.15}], "agreement": {"margin": 0.05, "all methods": {"on_each_member's_sign": {"agree": 3, "disagree": 0}, "on_each_pair's_order": {"agree": 0, "disagree": 2, "too_close_to_tell": 1}}, "PBE0-D3(BJ) against ωB97M-V": {"on_each_member's_sign": {"agree": 3, "disagree": 0}, "on_each_pair's_order": {"agree": 0, "disagree": 0, "too_close_to_tell": 3}, "mean_difference": 0.147, "mean_absolute_difference_as_percent_of_the_mean_size": 115.8, "mean_absolute_difference_in_changes_between_members_as_percent_of_their_mean_size": 130.0}, "r²SCAN-D4 against ωB97M-V": {"on_each_member's_sign": {"agree": 3, "disagree": 0}, "on_each_pair's_order": {"agree": 0, "disagree": 2, "too_close_to_tell": 1}, "mean_difference": 0.26, "mean_absolute_difference_as_percent_of_the_mean_size": 205.3, "mean_absolute_difference_in_changes_between_members_as_percent_of_their_mean_size": 260.0}, "B2GP-PLYP-D3(BJ) against ωB97M-V": {"on_each_member's_sign": {"agree": 3, "disagree": 0}, "on_each_pair's_order": {"agree": 1, "disagree": 0, "too_close_to_tell": 2}, "mean_difference": 0.0667, "mean_absolute_difference_as_percent_of_the_mean_size": 52.6, "mean_absolute_difference_in_changes_between_members_as_percent_of_their_mean_size": 50.0}, "CCSD(T) against ωB97M-V": {"on_each_member's_sign": {"agree": 2, "disagree": 0}, "on_each_pair's_order": {"agree": 1, "disagree": 0}, "mean_difference": 0.12, "mean_absolute_difference_as_percent_of_the_mean_size": 82.8, "mean_absolute_difference_in_changes_between_members_as_percent_of_their_mean_size": 155.6}}}, {"quantity": "the peak of the total cross section for ionisation by electrons, in Å²", "methods_and_checks": ["The binary-encounter-Bethe (BEB) model, on PySCF's Hartree–Fock orbitals with its threshold moved to DFT's ionisation energy, or on G₀W₀'s levels from ωB97X-D3(BJ). Both have core potentials beyond Ne. On 1 measured peak cross section of a transition metal's compound, BEB on Hartree–Fock's levels is off by 0.30 Å² (2.0%), but that is too few to judge."], "members": [{"member": "HfCp2", "note": "The singlet of HfCp2 lies too close to its triplet to be sure of its spin.", "BEB on Hartree–Fock's levels": 27.5, "BEB on G₀W₀'s levels": 31.4}, {"member": "HfCp(OH)", "note": "In ωB97M-V, HfCp(OH) is a mixture of spins (⟨S²⟩ is 0.31, against 0.00 for a pure singlet), and no energy is corrected for that.", "BEB on Hartree–Fock's levels": 18.0, "BEB on G₀W₀'s levels": 20.3}, {"member": "Hf(OH)2", "BEB on Hartree–Fock's levels": 8.57, "BEB on G₀W₀'s levels": 9.87}], "agreement": {"BEB on G₀W₀'s levels against BEB on Hartree–Fock's levels": {"on_each_member's_sign": {"agree": 3, "disagree": 0}, "on_each_pair's_order": {"agree": 3, "disagree": 0}, "mean_difference": 2.5, "mean_absolute_difference_as_percent_of_the_mean_size": 13.9, "mean_absolute_difference_in_changes_between_members_as_percent_of_their_mean_size": 13.7}}}, {"quantity": "the mean static electronic polarisability, in Å³", "methods_and_checks": ["ωB97M-V without its VV10 term, in PySCF, with all electrons in x2c-TZVPPall and diffuse functions. The polarisability is the electronic part alone, from the dipole in small static fields. The check that follows covers only the members that are marked as within it. On 16 measured polarisabilities (of hydrides, halides, three metallocenes and OsO4), ωB97M-V is off by a mean of 0.31 Å³ (3.6%), which passes the limit of 6% that was set beforehand, as do its trends."], "members": [{"member": "HfCp2", "note": "The singlet of HfCp2 lies too close to its triplet to be sure of its spin.", "ωB97M-V": 23.3}, {"member": "HfCp(OH)", "note": "In ωB97M-V, HfCp(OH) is a mixture of spins (⟨S²⟩ is 0.31, against 0.00 for a pure singlet), and no energy is corrected for that.", "ωB97M-V": 17.3}, {"member": "Hf(OH)2", "ωB97M-V": 11.9}]}]}